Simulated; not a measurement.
{"series": "Guests making the same hops into vacancies of amorphous MoN, in which only the guest changes", "guest": "Mg", "host": "amorphous MoN", "what": "One Mg atom on a site of Mo, hopping into a vacancy of that site's element beside it. A real glass needn't diffuse by vacancies, which can close up, above all when it's warm.", "method": "Plane-wave PAW DFT in our DFT code, in neutral cells at the host's own lattice, with a Gaussian smearing of 0.1 eV and no vibrational terms. r²SCAN relaxed the atoms to about 0.025 eV/Å, and ran climbing-image elastic bands to 0.06, at the one k-point (¼, ¼, ¼) and without the program's default test that a top has only one unstable direction. Its energies are single points with a search for lower electronic states, on a shifted 2×2×2 mesh, with a smooth cutoff centred on 510 eV, and are extrapolated to no smearing. PBEsol and RPBE have the same structures, scaled to the host's volume in that functional, with no relaxation or search of their own, so a very low barrier can come out negative. They start from r²SCAN's state, or for a foreign guest from V to Ni afresh, with a moment on it.", "search": "The learned potential PET-MAD-S 1.6 tried 24 random vacancies, each with up to three of its nearest like atoms. 24 stayed open at both ends of a hop with a barrier, and each took its easiest such hop. r²SCAN ran 12 of them for the host's own atom, and these are among those that it confirmed. So they aren't a fair sample of all its sites, and probably favour that atom over a guest. A guest starts from that atom's band. The potential also relaxed three bowed paths for it, and r²SCAN ran the lowest that went another way, if that was about as low. Other neighbours' hops, and the vacancy's way back round the guest, weren't tried.", "definitions": "The substitution energy is that of exchanging a host atom for the guest, with both elements as reservoirs. It and the binding count from any lower state to which the host relaxed once its atom was put back (host_settled_by_eV). A vacancy's formation energy is against its own element too. The binding is positive where the guest makes the vacancy cheaper to form. The barrier is the path's top over its start. The activation over the host's own atom is the guest's barrier, less that atom's on the same hop and less the binding. An element's reference is its crystal, relaxed in each functional: hexagonal close-packed Mg; body-centred cubic Mo. A rate is (kT/h) exp(−barrier/kT), with that prefactor assumed, for a guest that is already at the start. It ignores the hop back, and so is no rate of diffusion. Neighbours lie within 0.45 Å of the sum of the two covalent radii. Charges and volumes are Bader's, and are null where the program warned of unstable basins at or beside the guest, and for Be, whose charges proved erratic. Moments are Hirshfeld's, and in a host that is otherwise no magnet a small one on the cell alone may be an artefact. atoms_near lists those within 3.6 Å of the guest, by their x, y and z from it in Å. band is at the one k-point, and gives each image's distance of the guest from its start in Å, and its energy in eV. Of the other bands, an unfinished one was usually stopped as too high, so its top is no saddle, and one to no well ends under 0.05 eV below its top. band's_warnings are the program's own codes. estimated_change_at_a_relaxed_volume_eV comes from the pressures and the bulk modulus, and isn't included in any value.", "lab_check": "This sort of host hasn't been checked. In metallic glasses, changes between guests in the main method's mean activation over the host's own atom missed those in measured activation energies of diffusion by 105% of their size.", "known_errors": "Sites differ, and one guest's barriers in one host scatter by a median 60% of their mean. A missed path leaves a barrier too high. Twice as many bowed paths from another seed moved 48 barriers by a mean of 0.000 eV (0.0% of their mean size). Going from the one k-point to the mesh moved 1309 barriers of voids and vacancies by a mean of 0.05 eV (5% of their mean size), and a 3×3×3 mesh then moved 16 voids' barriers by a mean of 0.02 eV (1% of their mean size). VASP's r²SCAN, on the same structures, differed from 23 barriers by a mean of 0.005 eV (0.5% of their mean size). The test of a top's order left 13 voids' barriers unchanged, 12 of them in metallic glasses. Three more, in trial cells of nitrides, gave no comparison, as the repeat found a lower start. No larger cell was tried.", "the_host": {"cells": "3 periodic cells with no surface, chosen from four or five for a low energy and no strong Bragg peak, though so small a cell can be partly ordered or demixed. Learned potentials quenched them from the melt (NEP89, under 1 GPa, at about 400 K/ps; PET-MAD-S 1.6 at about 200 K/ps), with springs to keep hot anions from pairing. The learned PET-MAD-S 1.6 annealed each briefly and kept whichever of 430 or more local disturbances, swaps of unlike atoms among them, lowered it, and r²SCAN relaxed it to about zero stress. Such a glass can still settle further, and a deposited film can be more porous, less pure or crystalline.", "atoms_in_a_cell": {"Mo": 56, "N": 56}, "in_r²SCAN_without_spin": {"density_g_cm3": 7.95, "one_cell's_rough_bulk_modulus_GPa": 240, "states_at_the_Fermi_level_per_eV_and_atom": 0.39, "mean_Bader_charges_e": {"Mo": 1.4, "N": -1.4}}}, "over_the_hops": {"on_Mo_sites": {"substitution_energy_eV": {"count": 4, "mean": {"r²SCAN": -0.23, "PBEsol": 0.09, "RPBE": -0.1}, "r²SCAN's_range": [-0.63, 0.24], "r²SCAN's_standard_error": 0.21, "methods'_agreement_beyond_0.05_eV": {"on_each_member's_sign": {"agree": 3, "disagree": 0, "too_close_to_tell": 1}, "on_each_pair's_order": {"agree": 6, "disagree": 0}}}, "binding_to_the_vacancy_eV": {"count": 1, "mean": {"r²SCAN": 0.59, "PBEsol": 0.61, "RPBE": 0.61}, "methods'_agreement_beyond_0.05_eV": {"on_each_member's_sign": {"agree": 1, "disagree": 0}}}, "barrier_eV": {"count": 4, "mean": {"r²SCAN": 0.44, "PBEsol": 0.43, "RPBE": 0.4}, "r²SCAN's_range": [0.18, 0.69], "r²SCAN's_standard_error": 0.14, "methods'_agreement_beyond_0.05_eV": {"on_each_member's_sign": {"agree": 4, "disagree": 0}, "on_each_pair's_order": {"agree": 4, "disagree": 0, "too_close_to_tell": 2}}}, "activation_over_the_host's_own_atom_eV": {"count": 1, "mean": {"r²SCAN": -1.53, "PBEsol": -1.52, "RPBE": -1.6}, "methods'_agreement_beyond_0.05_eV": {"on_each_member's_sign": {"agree": 1, "disagree": 0}}}}}, "hops": [{"hop": 1, "cell": 1, "between_sites_of": "Mo", "no_binding": "Beside the vacancy the guest led to an arrangement that is lower for the host's own atom too, and that gain would count as binding.", "doubts": ["Some of these results are doubtful; see the notes after them."], "barrier_eV": {"r²SCAN": 0.69, "PBEsol": 0.75, "RPBE": 0.71}, "end_over_start_eV": {"r²SCAN": -0.58, "PBEsol": -0.45, "RPBE": -0.5}, "substitution_energy_eV": {"r²SCAN": 0.24, "PBEsol": 0.51, "RPBE": 0.37}, "barrier_of_the_host's_own_atom_eV": {"r²SCAN": 0.97, "PBEsol": 1.08, "RPBE": 1.12}, "vacancy's_formation_energy_with_no_guest_eV": {"PBEsol": 2.92, "RPBE": 2.32}, "log10_of_the_hop's_rate_per_s": {"100 °C": {"r²SCAN": 3.5, "PBEsol": 2.7, "RPBE": 3.3, "spread": 0.8}, "400 °C": {"r²SCAN": 8.0, "PBEsol": 7.5, "RPBE": 7.8, "spread": 0.5}}, "in_r²SCAN": {"with_no_vacancy": {"distance_from_the_site_Å": 0.1, "neighbours": {"Mo": {"count": 10, "shortest_Å": 2.78, "mean_Å": 2.97}, "N": {"count": 4, "shortest_Å": 2.01, "mean_Å": 2.14}}, "charge_e": 1.67, "volume_Å³": 4.6, "moment_μB": 0.0}, "at_the_start": {"neighbours": {"Mo": {"count": 10, "shortest_Å": 2.82, "mean_Å": 3.02}, "N": {"count": 4, "shortest_Å": 2.06, "mean_Å": 2.11}}, "charge_e": 1.67, "volume_Å³": 4.9, "moment_μB": 0.0}, "at_the_top": {"neighbours": {"Mo": {"count": 10, "shortest_Å": 2.78, "mean_Å": 3.01}, "N": {"count": 4, "shortest_Å": 2.06, "mean_Å": 2.11}}, "charge_e": 1.67, "volume_Å³": 4.8, "moment_μB": 0.0, "atoms_near": "N 1.51 -0.92 -1.06; N 0.76 1.83 -0.68; N 0.61 -1.18 1.63; N -1.41 -1.57 -0.48; Mo -0.98 1.75 -1.92; Mo -2.78 -0.18 0.13; Mo 2.51 -0.83 0.91; Mo 0.50 0.47 2.78; N -2.26 1.75 -0.46; Mo 0.63 -0.25 -2.93; Mo -0.76 -2.68 1.22; Mo -1.77 -1.06 -2.37; Mo 0.17 -2.69 -1.72; Mo 1.80 2.49 0.96; Mo 2.85 0.85 -1.29; N 0.33 2.41 2.27; N -2.22 -1.47 2.02"}, "moving_most_across_the_top": "Mo, 5.3 Å from the guest", "at_the_end": {"neighbours": {"Mo": {"count": 9, "shortest_Å": 2.94, "mean_Å": 3.06}, "N": {"count": 4, "shortest_Å": 2.02, "mean_Å": 2.12}}, "charge_e": 1.69, "volume_Å³": 5.0, "moment_μB": 0.0}, "jump_Å": 2.58, "neighbours_left_behind": 9, "other_atoms_that_moved_over_1_Å": ["Mo 1.2"], "band": [[0.0, 0.0], [0.1, 0.07], [0.0, 0.72], [0.1, 0.48], [0.1, 0.34], [0.0, 0.27], [0.1, 0.18], [1.1, 0.41], [1.9, -0.06], [2.4, -0.53], [2.6, -0.63]], "moved_with_spin": false, "rise_in_the_cell's_pressure_from_start_to_top_GPa": -0.03, "estimated_change_at_a_relaxed_volume_eV": {"barrier": 0.0}}, "notes_on_the_results": {"doubts": ["The motion across the top is chiefly that of other atoms, so the barrier of the hopping atom's own step may differ."]}}, {"hop": 2, "cell": 1, "between_sites_of": "Mo", "barrier_eV": {"r²SCAN": 0.23, "PBEsol": 0.19, "RPBE": 0.18}, "end_over_start_eV": {"r²SCAN": 0.04, "PBEsol": 0.06, "RPBE": 0.01}, "substitution_energy_eV": {"r²SCAN": -0.53, "PBEsol": -0.15, "RPBE": -0.31}, "binding_to_the_vacancy_eV": {"r²SCAN": 0.59, "PBEsol": 0.61, "RPBE": 0.61}, "activation_over_the_host's_own_atom_eV": {"r²SCAN": -1.53, "PBEsol": -1.52, "RPBE": -1.6}, "barrier_of_the_host's_own_atom_eV": {"r²SCAN": 1.17, "PBEsol": 1.1, "RPBE": 1.17}, "vacancy's_formation_energy_with_no_guest_eV": {"r²SCAN": 1.93, "PBEsol": 2.22, "RPBE": 1.52}, "log10_of_the_hop's_rate_per_s": {"100 °C": {"r²SCAN": 9.7, "PBEsol": 10.3, "RPBE": 10.5, "spread": 0.8}, "400 °C": {"r²SCAN": 11.4, "PBEsol": 11.7, "RPBE": 11.8, "spread": 0.4}}, "in_r²SCAN": {"with_no_vacancy": {"distance_from_the_site_Å": 0.2, "neighbours": {"Mo": {"count": 7, "shortest_Å": 2.81, "mean_Å": 2.99}, "N": {"count": 6, "shortest_Å": 2.05, "mean_Å": 2.16}}, "charge_e": 1.72, "volume_Å³": 4.4, "moment_μB": 0.0}, "at_the_start": {"neighbours": {"Mo": {"count": 7, "shortest_Å": 2.98, "mean_Å": 3.15}, "N": {"count": 5, "shortest_Å": 2.11, "mean_Å": 2.18}}, "charge_e": 1.74, "volume_Å³": 5.0, "moment_μB": 0.0}, "at_the_top": {"neighbours": {"Mo": {"count": 5, "shortest_Å": 2.96, "mean_Å": 3.06}, "N": {"count": 3, "shortest_Å": 2.03, "mean_Å": 2.05}}, "charge_e": 1.73, "volume_Å³": 5.5, "moment_μB": 0.0, "atoms_near": "N 1.04 -1.70 0.34; N -1.87 0.61 0.55; N 1.60 1.09 -0.75; N 0.21 1.83 1.86; N -1.45 -1.68 -1.40; Mo 2.63 -1.14 -0.74; Mo -1.48 2.46 0.78; Mo -2.79 -1.17 0.04; N -0.72 0.97 -2.80; Mo 1.13 2.86 0.36; N 1.58 -1.21 -2.41; Mo 0.69 2.31 -2.20; N 0.78 -0.98 3.19; Mo 1.97 -2.09 2.05; Mo 0.08 -2.50 -2.50"}, "moving_most_across_the_top": "the guest", "at_the_end": {"neighbours": {"Mo": {"count": 6, "shortest_Å": 2.95, "mean_Å": 3.11}, "N": {"count": 5, "shortest_Å": 2.05, "mean_Å": 2.19}}, "charge_e": 1.73, "volume_Å³": 5.1, "moment_μB": 0.0}, "jump_Å": 2.04, "neighbours_left_behind": 7, "other_atoms_that_moved_over_1_Å": [], "band": [[0.0, 0.0], [0.1, 0.04], [0.4, 0.18], [0.8, 0.3], [1.2, 0.21], [1.4, 0.09], [1.7, -0.01], [1.9, 0.0], [2.0, 0.08], [2.0, 0.13], [2.0, 0.11]], "band's_warnings": ["neb_end_point"], "moved_with_spin": false, "rise_in_the_cell's_pressure_from_start_to_top_GPa": 0.34, "estimated_change_at_a_relaxed_volume_eV": {"barrier": 0.01}}}, {"hop": 3, "cell": 2, "between_sites_of": "Mo", "no_binding": "Beside the vacancy the guest led to an arrangement that is lower for the host's own atom too, and that gain would count as binding.", "doubts": ["Some of these results are doubtful; see the notes after them."], "barrier_eV": {"r²SCAN": 0.65, "PBEsol": 0.61, "RPBE": 0.55}, "end_over_start_eV": {"r²SCAN": 0.08, "PBEsol": 0.14, "RPBE": 0.05}, "substitution_energy_eV": {"r²SCAN": -0.63, "PBEsol": -0.29, "RPBE": -0.51}, "barrier_of_the_host's_own_atom_eV": {"r²SCAN": 1.79, "PBEsol": 1.87, "RPBE": 1.65}, "vacancy's_formation_energy_with_no_guest_eV": {"r²SCAN": 1.06, "PBEsol": 1.34, "RPBE": 0.83}, "log10_of_the_hop's_rate_per_s": {"100 °C": {"r²SCAN": 4.1, "PBEsol": 4.7, "RPBE": 5.4, "spread": 1.3}, "400 °C": {"r²SCAN": 8.3, "PBEsol": 8.6, "RPBE": 9.0, "spread": 0.7}}, "host_settled_by_eV": {"r²SCAN": 0.27}, "in_r²SCAN": {"with_no_vacancy": {"distance_from_the_site_Å": 0.3, "neighbours": {"Mo": {"count": 9, "shortest_Å": 2.77, "mean_Å": 3.07}, "N": {"count": 4, "shortest_Å": 2.03, "mean_Å": 2.18}}, "charge_e": 1.67, "volume_Å³": 5.1, "moment_μB": 0.0, "cell's_moment_μB": 0.0}, "at_the_start": {"neighbours": {"Mo": {"count": 7, "shortest_Å": 2.94, "mean_Å": 3.09}, "N": {"count": 4, "shortest_Å": 2.08, "mean_Å": 2.15}}, "charge_e": 1.7, "volume_Å³": 5.4, "moment_μB": 0.0, "cell's_moment_μB": 0.1, "atoms_near": "N -0.69 -1.73 0.93; N -0.95 0.63 -1.78; N 0.82 -1.44 -1.35; N -0.50 2.14 0.53; Mo 1.21 2.25 1.46; Mo 0.03 2.64 -1.43; N 2.17 -1.58 1.37; Mo 2.53 -1.70 -0.54; Mo -0.27 -3.03 -0.68; Mo -2.79 -0.17 -1.44; Mo -2.49 -1.16 1.54; Mo -0.42 -1.17 -2.94; N -2.95 0.74 1.01; Mo -1.81 2.00 2.08; N 1.71 1.96 -2.26; Mo 3.05 1.39 -0.91; N 1.61 0.83 2.99"}, "at_the_top": {"neighbours": {"Mo": {"count": 7, "shortest_Å": 2.92, "mean_Å": 3.07}, "N": {"count": 4, "shortest_Å": 2.13, "mean_Å": 2.33}}, "charge_e": 1.7, "volume_Å³": 6.0, "moment_μB": 0.0, "cell's_moment_μB": 0.2, "atoms_near": "N -1.19 -1.76 -0.16; N 1.79 -1.24 0.30; N 1.22 1.16 1.74; N 0.49 -0.99 -2.32; N -0.80 2.62 -0.57; Mo 0.93 2.74 0.33; Mo 0.34 -2.82 0.81; Mo -2.84 -0.69 0.52; Mo 2.89 0.40 0.68; Mo 2.23 -1.33 -1.61; N 0.57 -1.54 2.63; Mo -2.06 2.36 0.99; N -2.06 -1.19 2.28; N -1.25 1.10 -2.88; Mo -0.47 -2.69 -1.90; N -3.28 1.19 -0.09"}, "moving_most_across_the_top": "the guest", "at_the_end": {"neighbours": {"Mo": {"count": 9, "shortest_Å": 2.74, "mean_Å": 3.07}, "N": {"count": 5, "shortest_Å": 2.1, "mean_Å": 2.25}}, "charge_e": 1.69, "volume_Å³": 5.4, "moment_μB": 0.0, "cell's_moment_μB": 0.2}, "jump_Å": 2.33, "neighbours_left_behind": 8, "other_atoms_that_moved_over_1_Å": [], "band": [[0.0, 0.0], [0.0, 0.05], [0.1, 0.19], [0.1, 0.23], [0.2, 0.26], [0.3, 0.39], [0.8, 0.61], [1.2, 0.71], [1.5, 0.61], [2.0, 0.25], [2.3, 0.1]], "moved_with_spin": false, "rise_in_the_cell's_pressure_from_start_to_top_GPa": 0.11, "estimated_change_at_a_relaxed_volume_eV": {"barrier": 0.0}}, "notes_on_the_results": {"doubts": ["At the start, a host atom lies over 1 Å from its place in the hop of the host's own atom.", "At the end, a host atom lies over 1 Å from its place in the hop of the host's own atom."]}}, {"hop": 4, "cell": 3, "between_sites_of": "Mo", "no_binding": "The guest's places with and without the vacancy are 1.4 Å apart, so the difference between two sites might count as binding.", "doubts": ["At the start, the guest lies over 1 Å from its place in the hop of the host's own atom."], "barrier_eV": {"r²SCAN": 0.18, "PBEsol": 0.18, "RPBE": 0.16}, "end_over_start_eV": {"r²SCAN": -1.27, "PBEsol": -1.38, "RPBE": -1.22}, "substitution_energy_eV": {"r²SCAN": -0.01, "PBEsol": 0.3, "RPBE": 0.05}, "barrier_of_the_host's_own_atom_eV": {"r²SCAN": 1.16, "PBEsol": 1.19, "RPBE": 1.07}, "vacancy's_formation_energy_with_no_guest_eV": {"PBEsol": 1.6, "RPBE": 0.71}, "log10_of_the_hop's_rate_per_s": {"100 °C": {"r²SCAN": 10.5, "PBEsol": 10.4, "RPBE": 10.7, "spread": 0.3}, "400 °C": {"r²SCAN": 11.8, "PBEsol": 11.8, "RPBE": 11.9, "spread": 0.1}}, "in_r²SCAN": {"with_no_vacancy": {"distance_from_the_site_Å": 0.2, "neighbours": {"Mo": {"count": 8, "shortest_Å": 2.78, "mean_Å": 2.99}, "N": {"count": 5, "shortest_Å": 2.04, "mean_Å": 2.15}}, "charge_e": 1.7, "volume_Å³": 4.8, "moment_μB": 0.0, "cell's_moment_μB": 0.3}, "at_the_start": {"neighbours": {"Mo": {"count": 6, "shortest_Å": 2.96, "mean_Å": 3.16}, "N": {"count": 5, "shortest_Å": 2.01, "mean_Å": 2.22}}, "charge_e": 1.73, "volume_Å³": 5.3, "moment_μB": 0.0}, "at_the_top": {"neighbours": {"Mo": {"count": 4, "shortest_Å": 2.91, "mean_Å": 3.11}, "N": {"count": 3, "shortest_Å": 1.93, "mean_Å": 2.02}}, "charge_e": 1.72, "volume_Å³": 5.8, "moment_μB": 0.0, "cell's_moment_μB": 0.5}, "moving_most_across_the_top": "the guest", "at_the_end": {"neighbours": {"Mo": {"count": 5, "shortest_Å": 2.97, "mean_Å": 3.04}, "N": {"count": 5, "shortest_Å": 2.09, "mean_Å": 2.15}}, "charge_e": 1.74, "volume_Å³": 5.0, "moment_μB": 0.0}, "jump_Å": 1.78, "neighbours_left_behind": 6, "other_atoms_that_moved_over_1_Å": ["Mo 1.1", "N 1.0"], "band": [[0.0, 0.0], [0.7, 0.26], [1.6, -0.19], [1.8, -0.33], [1.8, -0.48], [1.7, -0.72], [1.7, -0.92], [1.7, -1.08], [1.8, -0.99], [1.8, -1.22], [1.8, -1.39]], "moved_with_spin": false, "rise_in_the_cell's_pressure_from_start_to_top_GPa": 0.56, "estimated_change_at_a_relaxed_volume_eV": {"barrier": 0.01}}}], "run_times": ["r²SCAN relaxations and elastic bands in our DFT code, for a hop into a vacancy, 8 runs (111 atoms): 41 to 77 s each on one H100.", "searches for lower electronic states, and single points in r²SCAN, PBEsol and RPBE, in our DFT code, 6 runs (111 to 112 atoms): 28 to 104 s each on one H200.", "a search for paths on the learned potential PET-MAD-S 1.6, 4 runs (111 atoms): 478 to 587 s each on 4 vCPUs (Intel Xeon).", "searches for lower electronic states, and single points in r²SCAN, PBEsol and RPBE, in our DFT code, 10 runs (111 to 112 atoms): 31 to 133 s each on one H100.", "r²SCAN relaxations in our DFT code, of a guest on the host's site, 4 runs (112 atoms): 348 to 654 s each on 8 vCPUs (Intel Xeon).", "r²SCAN relaxation of an element's crystal in our DFT code, 2 runs (1 to 2 atoms): 7 to 9 s each on 8 vCPUs (AMD EPYC).", "PBEsol relaxation of an element's crystal in our DFT code, 2 runs (1 to 2 atoms): 6 to 7 s each on 8 vCPUs (AMD EPYC).", "RPBE relaxation of an element's crystal in our DFT code, 2 runs (1 to 2 atoms): 6 to 7 s each on 8 vCPUs (AMD EPYC)."]}